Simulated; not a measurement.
{"formula": "HfZrC", "space_group": "C2/m", "property": "electric field gradients and quadrupole couplings", "method": {"name": "r²SCAN", "program": "dft", "known_error": "In our tests on 74 crystals, 83 quadrupole couplings of various elements lay typically 10% from the measured ones, and within 25% four times in five, though small ones can be far off."}, "notes": ["The gradients are for atoms at rest. Vzz is the tensor's principal value of largest size. A coupling is the size of eQVzz/h, for the isotope's tabulated quadrupole moment Q (Stone, IAEA, INDC(NDS)-0833, 2021). A site's number counts its element's sites in the structure's order.", "Spin–orbit coupling is left out, which can move the gradients at and beside Hf. In our tests it moved some heavy elements' by next to nothing, and Bi's in Bi₂Se₃ by over half."], "caution": "Some of these results are doubtful; see the notes after them.", "values": {"sites": {"Hf": {"Vzz_1e21_V_per_m2": 1.91, "asymmetry": 0.18, "Vzz_axis": "at 55° to its shortest bond (to C)", "isotope": "177Hf", "quadrupole_coupling_size_MHz": 155, "highest_NQR_line_MHz": 33.2}, "Zr": {"Vzz_1e21_V_per_m2": 1.02, "asymmetry": 0.28, "isotope": "91Zr", "quadrupole_coupling_size_MHz": 4.33, "highest_NQR_line_MHz": 1.28}, "C1": {"Vzz_1e21_V_per_m2": 0.65, "asymmetry": 0.08}, "C2": {"Vzz_1e21_V_per_m2": 0.55, "asymmetry": 0.1}}}, "structure": {"cell": {"a": 10.795, "b": 3.311, "c": 5.738, "beta": 100.23}, "sites": [["Hf", "4i", 0.1162, 0, 0.3722], ["Zr", "4i", 0.3817, 0, 0.1271], ["C", "2a", 0, 0, 0], ["C", "2d", 0, 0.5, 0.5]], "relaxed_in": "r²SCAN", "starting_structure": "a calculated one from the Alexandria database"}, "ground_state": {"method": "r²SCAN", "program": "dft", "energy_above_hull_meV_per_atom": 41, "magnetic_order": "none"}, "notes_on_the_results": {"notes": ["At Zr, C1 and C2, a coarser mesh of k-points may change the gradient by up to a quarter, or by 0.04 × 10²¹ V/m² where it is small."]}, "run_times": {"this_property": ["r²SCAN single point with electric field gradients, 2 runs (6 atoms): 10 s (2,000 k-points) and 18 s (3,960 k-points) on 16 vCPUs (AMD EPYC)."]}}